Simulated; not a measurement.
{"formula": "Cr4Se3S3", "space_group": "R3", "property": "band gap", "method": {"name": "HSE06, without phonons or spin–orbit coupling", "program": "dft", "known_error": "In our tests on 44 magnetic insulators of 3d metals, HSE06 missed the measured gap, mostly an edge of absorption, by 0.7 eV on average, and was usually too wide."}, "notes": ["Whether the gap is direct is judged in the zone of the magnetic cell, which is twice as large as the crystal's primitive cell and folds its bands.", "HSE06 can open a false gap in a magnetic chalcogenide, pnictide or intermetallic compound of V, Cr, Fe, Co or Ni that is really a metal, or make a real gap far too wide: in one of our tests three times the measured one.", "The remaining notes are on the crystal's structure and ground state.", "r²SCAN can choose the wrong magnetic order, or give one to a crystal that really has none."], "structure": {"cell": {"a": 6.117, "c": 17.286}, "sites": [["Cr", "3a", 0, 0, -0.0104], ["Cr", "3a", 0, 0, 0.1542], ["Cr", "3a", 0, 0, 0.3385], ["Cr", "3a", 0, 0, 0.6667], ["Se", "9b", 0.0042, 0.6576, 0.9127], ["S", "9b", 0.0166, 0.345, 0.7394]], "relaxed_in": "r²SCAN", "starting_structure": "a calculated one from the Materials Project"}, "values": {"band_gap_eV": 1.25, "gap_type": "direct", "least_direct_gap_eV": 1.25}, "ground_state": {"method": "r²SCAN", "program": "dft", "energy_above_hull_meV_per_atom": 11, "band_gap_eV": 0.76, "magnetic_order": "antiferromagnetic"}, "notes_on_the_results": {"notes": ["The remaining notes are on the crystal's structure and ground state.", "Against the structure on which the magnetic orders were first compared, the lowest one's relaxation shifts atoms by up to 0.06 Å."]}, "run_times": {"this_property": ["HSE06 single point with band energies (20 atoms, 25 k-points, bands at 4 k-points, spin-polarised): 2.5 min on 16 vCPUs (AMD EPYC).", "PBEsol+U single point, 6 runs (20 atoms, 16 k-points, spin-polarised): 10 to 28 s each on 4 vCPUs (AMD EPYC), summing to 2.1 min.", "PBEsol+U search for the lowest filling of the orbitals (20 atoms, 16 k-points, spin-polarised, light settings): 47 s on 4 vCPUs (AMD EPYC).", "HSE06 single point with band energies (20 atoms, 25 k-points, bands at 4 k-points, spin-polarised): 7.5 min on 16 vCPUs (AMD EPYC).", "Together these used 2.9 vCPU-hours."]}}